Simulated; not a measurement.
{"formula": "SBr4", "space_group": "Ama2", "property": "refractive index and optical absorption", "method": {"name": "r²SCAN+rVV10 by independent particles, moved to HSE06's gap, without excitons, local fields, phonons or spin–orbit coupling", "program": "dft", "known_error": "In our tests on 54 crystals with direct gaps over 1.2 eV, it missed the refractive index measured below the gap by 3% on average, while Abbe numbers were about a quarter too high, and absorption near the edge was often only half the measured."}, "notes": ["Local fields would lower the index and the absorption most for light polarised perpendicular to its layers. In our tests on four layered semiconductors, that index less the one within the layers was 0.2 to 0.6 too high, so a large birefringence may be half the real one, and a small one many times too small or of the wrong sign.", "The onsets share the error of HSE06's gap. In our tests on 150 semiconductors to which it gave 1 to 4 eV, HSE06 missed the measured gap by 0.3 eV on average, and was up to about 1 eV too narrow in ionic ones.", "Coordinates of k are in the reciprocal axes of the conventional cell.", "The remaining notes are on the crystal's structure and ground state.", "The gap of a halide in r²SCAN+rVV10 is typically 25 to 35% too narrow, by our tests."], "caution": "Some of these results are doubtful; see the notes after them.", "values": {"refractive_index_at_long_wavelengths": 2.56, "electronic_permittivity": 6.55, "refractive_index_at_589_nm": 2.92, "refractive_index_at_589_nm_by_polarisation": {"along a": 3.39, "along b": 2.78, "along c": 2.51}, "birefringence_at_long_wavelengths": 0.631, "birefringence_at_589_nm": 0.882, "abbe_number": 4.6, "onset_of_direct_absorption_at_1_per_μm_eV": 2.85, "onset_above_band_gap_eV": 0.21, "onset_of_direct_absorption_at_10_per_μm_eV": 3.01, "direct_absorption_at_589_nm_per_μm": 0, "efficiency_of_an_ideal_solar_cell_0.5_μm_thick_by_direct_absorption_percent": 5.7}, "structure": {"cell": {"a": 8.487, "b": 16.45, "c": 4.405}, "sites": [["S", "4b", 0.25, 0.1362, 0], ["Br", "4b", 0.25, 0.0051, 0.141], ["Br", "4b", 0.25, 0.3396, 0.867], ["Br", "8c", 0.0317, 0.1447, 0.703]], "relaxed_in": "r²SCAN+rVV10", "starting_structure": "a guess, made by putting other elements into another crystal's structure, and relaxing or resizing it with learned potentials"}, "ground_state": {"method": "r²SCAN+rVV10", "program": "dft", "energy_above_hull_meV_per_atom": 0, "magnetic_order": "none"}, "notes_on_the_results": {"notes": ["Every transition is moved up by 0.63 eV, which makes the least direct gap 2.84 eV, as in HSE06. The band gap in HSE06 is 2.64 eV, and without phonons nothing is absorbed between the two.", "The transition across r²SCAN+rVV10's least direct gap, at a point near k = (0.06, 0.9, 0), is weak: its Kane energy 2|p|²/m is 0.38 eV, as a mean over polarisations (0.06 along a, 0.38 along b and 0.70 along c). The first transition at that point whose mean Kane energy is 1 eV or more lies 0.47 eV higher.", "The polarisations' onsets lie close together: their spread, from where one reaches 1 per μm to where all do, is 0.05 eV.", "Up to 10 eV, the mean ε₂, smoothed by 0.1 eV, has a peak of 19 at 3.5 eV.", "Sunlight (AM1.5G) offers 4.6 mA/cm² above the band gap of 2.64 eV, of which a film 500 nm thick on a mirror, with no reflection at its front, absorbs 2.6 by direct transitions. With only the radiative loss of a perfect absorber with that gap, a film's efficiency would be 5.7%.", "Spin–orbit coupling, which is left out, narrows the band gap by 0.07 eV, and may move the onsets by as much.", "The remaining notes are on the crystal's structure and ground state.", "The crystal's relaxation began in space group Pm with 10 atoms in the primitive cell, and ended within 0.03 Å of the higher symmetry of space group Ama2.", "Learned potentials relaxed some other structures of this formula and put them higher, and DFT didn't calculate them, so one may still be lower."]}, "run_times": {"this_property": ["HSE06 single point with band energies (10 atoms, 45 k-points, bands at 10 k-points): 24 s on 16 vCPUs (Intel Xeon).", "r²SCAN+rVV10 single point with independent-particle optics (10 atoms, 56 k-points, 88 bands, k·p interpolation between the k-points): 76 s on 4 vCPUs (Intel Xeon).", "r²SCAN+rVV10 single point with independent-particle optics (10 atoms, 56 k-points, 1 k-point for the optics, 20 empty bands): 48 s on 4 vCPUs (Intel Xeon).", "Together these used 15 vCPU-minutes."]}}